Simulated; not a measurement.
{"formula": "Ca2Mg2GeSi", "space_group": "P4mm", "property": "point defect", "of": {"defect": "N on Ge's site"}, "method": {"name": "r²SCAN supercell at one k-point, searched from several starting structures in PBEsol, corrected for its size, and set against HSE06's band edges", "program": "VASP 6.6.1, with our DFT code for the band edges and the permittivity, and pydefect 0.10.1 for the correction"}, "notes": ["N₂ is taken as no richer than at 1000 K and 1 bar, and all else is at 0 K.", "Only the nearest neighbours are listed, so longer bonds may be left out."], "caution": "Some of these results are doubtful; see the notes after them.", "structure": {"cell": {"a": 4.391, "c": 7.295}, "sites": [["Ca", "1a", 0, 0, 0], ["Ca", "1b", 0.5, 0.5, 0.3086], ["Mg", "2c", 0.5, 0, 0.6554], ["Ge", "1a", 0, 0, 0.4214], ["Si", "1b", 0.5, 0.5, 0.8853]], "relaxed_in": "r²SCAN", "starting_structure": "a calculated one from the Open Quantum Materials Database"}, "values": {"host_band_gap_eV": 0.5, "stable_charges": [1, 0], "transition_levels": [{"charges": "+1/0", "above_valence_band_eV": 0.36, "below_conduction_band_eV": 0.14}], "formation_energy_with_fermi_level_at_valence_band_top_eV": {"+1": 1.41, "0": 1.77}, "formation_energy_with_fermi_level_in_mid_gap_eV": 1.66, "growth_for_these_energies": {"favours_the_defect": "most", "chemical_potentials_from_elements_at_0_K_eV": {"N": -2.29, "Ge": -1.64}, "in_equilibrium_with": ["the phases into which the crystal would decompose, in its place", "solid CaMgGe from the Materials Project", "solid CaMgSi from the Materials Project", "solid CaMg₂ from the Materials Project", "solid Ca₅Si₂N₆ from the Materials Project", "solid CaMg₃SiN₄ from the Materials Project"]}, "unpaired_electrons": {"+1": 0, "0": 1}}, "ground_state": {"method": "r²SCAN", "program": "our DFT code", "energy_above_hull_meV_per_atom": 24, "magnetic_order": "none"}, "notes_on_the_results": {"notes": ["Charges from +1 to −1 were calculated, in a supercell of 48 atoms whose images lie 11.4 Å apart. There, at one mean-value k-point, away from Γ, VASP relaxed ten defect structures with PBEsol, and then, with r²SCAN, the best at each charge that the defect held. A relaxation stops, often at its first step in the second functional, once it is predicted to gain under 4 meV more in the first or 8 meV in the second, and that gain is counted. One that runs out of steps may have up to 50 meV left. The size correction (after Kumagai and Oba) uses a static permittivity of 23 to 27 by axis, from our DFT code's perturbation theory with r²SCAN. That functional gives this crystal a direct gap of only 0.32 eV, so the permittivity is a rough one, from a coarse k-mesh that avoids the points of high symmetry.", "Aligned by the mean electrostatic potential, HSE06's valence-band top lies 0.16 eV below r²SCAN's, and its conduction-band bottom 0.06 eV above r²SCAN's, whose gap is 0.27 eV with the supercell's settings. Unless it is said below, a deep level stays put while those edges move, so its depth changes by that edge's shift.", "At a charge of 0 the electron has a wide orbital made of the band's own states, so that electron's energy is counted from the conduction-band bottom, and moves with it from r²SCAN to HSE06.", "At a charge of +1, it has 4 Mg at 2.08 Å and 1 Ca at 2.60 Å, where Ge had 4 Mg at 2.78 Å and 5 Ca at 3.07 to 3.21 Å (of which 5 Ca are now 4.06 to 4.73 Å away), and lies 1.5 Å off the site. At a charge of 0, with one unpaired electron and 67% of the atoms' spin on five Ca and one N, it has 4 Mg at 2.07 Å and 1 Ca at 2.54 Å, where Ge had 4 Mg at 2.78 Å and 5 Ca at 3.07 to 3.21 Å (of which 5 Ca are now 4.04 to 4.76 Å away), and lies 1.6 Å off the site.", "These energies put the crystal 24 meV per atom above its competing phases of other formulas, which is within the functional's error, so it is taken as level with them, which narrows the chemical potentials' range or fixes them.", "At a charge of −1 the extra electrons spread widely from each of the search's usual starting structures that settled in PBEsol, whose conduction band lies too low. So four distorted starting structures were relaxed again at a k-point where that band lies 0.40 eV higher. None gave a settled structure with those electrons localised in the gap. A DX centre isn't ruled out.", "The remaining notes are on the crystal's structure and ground state.", "In r²SCAN, a gap as narrow as this crystal's is often half the real one, or less."], "on_the_method": {"known_error": "Twenty donors' levels were 0.15 eV from measured ones on average, but the seven deeper than 0.1 eV were 0.4 off and the worst 1.4; formation energies were 0.5 eV off for Schottky and Frenkel pairs, nearly all in halides, and a like calculation of neutral oxygen vacancies was 0.8 eV off."}}, "run_times": {"this_property": ["Our DFT code, r²SCAN single point (6 atoms, 64 k-points): 7 s on 4 vCPUs (Intel Xeon).", "Our DFT code, HSE06 single point with band energies, 6 runs (6 atoms, 108 k-points): from 31 s (bands at 4 k-points) to 97 s (bands at 6 k-points) on 16 vCPUs, summing to 6.1 min.", "Our DFT code, r²SCAN single point with band energies (6 atoms, 128 k-points, bands at 4 k-points): 9 s on 4 vCPUs (Intel Xeon).", "Our DFT code, r²SCAN DFPT permittivity and Born charges with their ground state (6 atoms, 75 k-points): 3.2 min on 4 vCPUs (Intel Xeon).", "Our DFT code, r²SCAN DFPT Γ-point phonons with their ground state (6 atoms, 75 k-points): 10 min on 4 vCPUs (Intel Xeon).", "pydefect, finite-size charge corrections, 9 runs: 2 to 3 s each on 4 vCPUs (AMD EPYC), summing to 20 s.", "Its runs, timed or not, include those on the perfect crystal, and any on an element, but not those behind its hull of competing phases."]}}